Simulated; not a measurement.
{"material": "5 layers of WS₂, stacked as AbA CaC AbA BaB AcA", "series": ["5 layers of WS₂: the stacking changes"], "method": "Plane-wave PAW DFT in VASP, with static nuclei and a dipole correction, for a free-standing stack. It's relaxed in r²SCAN+rVV10 at 380 eV and 12×12 k-points, and again in each of rev-vdW-DF2, optB86b-vdW and LDA, on that method's own lattice. The lattice is the lone layer's. HSE06-D3(BJ) gives single points on the r²SCAN+rVV10 structures, at 350 eV and 6×6 k-points. Levels are generalised Kohn–Sham ones, on the mesh and the lines of symmetry, or for HSE06 on its mesh and at the main method's edges and valleys. Spin–orbit coupling is left out unless it's named, and starts with spin were tried in r²SCAN+rVV10. Each layer's type of structure is assumed, and it may never have been made in that form. The stacking is chosen, and keeps its threefold symmetry. It needn't be the lowest. The FFT grids are set by hand, so that compared runs share them, and VASP warns wherever one is under its accurate size.", "definitions": "A stacking's letters are its planes' sites from the bottom, with capitals for the anions and a space between layers. Two layers are parallel if the sites run the same way from the first plane of each to its second. The binding energy is against the layers alone on the same lattice, per area of one interface, and a spacing is between the facing planes of atoms. The potential's step is the electrostatic potential in the vacuum above less that below, and so is positive where the dipole points up. An electron's vacuum level is that much higher below than above. The polarisation is the dipole per area, which is ε₀ times the step. The moved electrons are those that cross the middle of a gap as the layers are put together.", "known_errors": ["Against measurements, r²SCAN+rVV10's mean absolute error, as a share of their mean, is 16% for the steps of BN's and four dichalcogenides' parallel stacks of 2 to 6 layers (chiefly Wang et al., arXiv:2108.07659, and Cao et al., arXiv:2407.20303; 14 values, mostly too low; 18% in changes between like cases, with 13 of 16 the right way; mark met); 0.3% for hexagonal layers' lattice constants, against their bulk crystals' (11 values, mostly too high; 2.2% in changes between like cases, with 53 of 53 the right way; mark met); 1.6% for the distances between layers' middles, against their bulk crystals' (13 values, mostly too high; 3.4% in changes between like cases, with 67 of 67 the right way; mark met). The marks are our own, and were set beforehand.", "r²SCAN+rVV10's steps are 10% off measured ones in bilayers and 20% in thicker stacks, for BN and dichalcogenides. It puts MoS₂'s above those of WS₂, MoSe₂ and WSe₂, where the one study of all four puts it lowest.", "The LDA has no long-range dispersion. Its binding energies in an early sample of bilayers differ from r²SCAN+rVV10's by 34% (144 cases, mostly below, and 50% at worst).", "Band edges and gaps weren't checked against measurements. These methods' gaps, HSE06's included, are usually under a free layer's quasiparticle gap."], "layers": [{"layer": "WS₂", "structure": "trigonal prismatic (H)", "r²SCAN+rVV10": {"own_lattice_constant_A": 3.173, "strain_percent": 0.0, "size_of_its_own_step_V": 0.0}}], "each_layer_against_the_one_below": ["parallel", "parallel", "antiparallel", "parallel"], "lattice_constant_A": {"r²SCAN+rVV10": 3.173, "rev-vdW-DF2": 3.17, "optB86b-vdW": 3.168, "LDA": 3.131}, "binding_energy_meV_per_A2": {"r²SCAN+rVV10": 22.42, "LDA": 12.23}, "spacings_from_the_bottom_A": {"r²SCAN+rVV10": [3.129, 3.119, 3.127, 3.129], "rev-vdW-DF2": [3.051, 3.05, 3.055, 3.051], "optB86b-vdW": [3.068, 3.066, 3.074, 3.067], "LDA": [2.94, 2.945, 2.948, 2.939]}, "potential's_step_mV": {"r²SCAN+rVV10": -55.2, "rev-vdW-DF2": -61.2, "optB86b-vdW": -57.7, "LDA": -78.5, "HSE06-D3(BJ)": -49.6}, "methods_agree_on_its_sign": "yes", "polarisation_pC_per_m": {"r²SCAN+rVV10": -0.489, "rev-vdW-DF2": -0.542, "optB86b-vdW": -0.511, "LDA": -0.695, "HSE06-D3(BJ)": -0.439}, "rise_of_the_mean_potential_at_the_atoms_from_each_layer_to_the_next_mV": {"r²SCAN+rVV10": [60.7, -54.9, -0.6, -60.4], "rev-vdW-DF2": [68.5, -60.8, -0.7, -68.3], "rev-vdW-DF2 with spin–orbit coupling": [68.0, -60.3, -0.8, -67.7], "optB86b-vdW": [64.0, -57.2, -0.7, -63.7], "LDA": [90.2, -78.0, -0.7, -90.0], "HSE06": [54.3, -49.3, -0.5, -54.1]}, "electrons_moved_up_across_each_gap_1e12_per_cm2": {"r²SCAN+rVV10": [-1.74, 1.72, -0.05, 1.7]}, "gap_eV": {"r²SCAN+rVV10": 1.247, "rev-vdW-DF2": 1.072, "rev-vdW-DF2 with spin–orbit coupling": 0.965, "optB86b-vdW": 1.104, "LDA": 0.947, "HSE06": 1.683}, "valence_and_conduction_edges_against_the_vacuum_above_eV": {"r²SCAN+rVV10": [-5.387, -4.141], "rev-vdW-DF2": [-5.432, -4.36], "rev-vdW-DF2 with spin–orbit coupling": [-5.426, -4.461], "optB86b-vdW": [-5.398, -4.294], "LDA": [-5.373, -4.425], "HSE06": [-5.584, -3.901]}, "their_places": {"r²SCAN+rVV10": ["Γ, with 4%, 19%, 36%, 32% and 10% on the layers from the bottom", "0.53 of the way from Γ to K, with 9%, 32%, 32%, 22% and 5% on the layers from the bottom"], "rev-vdW-DF2 with spin–orbit coupling": ["Γ, with 4%, 17%, 35%, 33% and 10% on the layers from the bottom", "0.53 of the way from Γ to K, with 16%, 47%, 30%, 6% and 1% on the layers from the bottom"], "HSE06": ["Γ, with 4%, 20%, 36%, 31% and 9% on the layers from the bottom", "K, with 0%, 100%, 0%, 0% and 0% on the layers from the bottom"]}, "r²SCAN+rVV10_structure": {"cell_A": [[2.7482, -1.5867, 0.0], [2.7482, 1.5867, 0.0], [0.0, 0.0, 43.0]], "fractional_positions": {"S": "0.0000 0.0000 0.1727; 0.0000 0.0000 0.2454; 0.6667 0.6667 0.3182; 0.6667 0.6667 0.3910; 0.0000 0.0000 0.4635; 0.0000 0.0000 0.5363; 0.3333 0.3333 0.6090; 0.3333 0.3333 0.6818; 0.0000 0.0000 0.7546; 0.0000 0.0000 0.8274", "W": "0.3333 0.3333 0.2091; 0.0000 0.0000 0.3546; 0.3333 0.3333 0.4999; 0.0000 0.0000 0.6454; 0.6667 0.6667 0.7910"}}, "run_times": ["r²SCAN+rVV10 relaxation in VASP, 3 runs (3 atoms): 62 to 98 s each on 8 vCPUs (AMD EPYC).", "r²SCAN+rVV10 relaxation in VASP (15 atoms): 592 s on 16 vCPUs (AMD EPYC).", "r²SCAN+rVV10 single point and bands in VASP (15 atoms): 759 s on 32 vCPUs (AMD EPYC).", "rev-vdW-DF2 relaxation in VASP, 3 runs (3 to 15 atoms): 80 to 312 s each on 8 vCPUs (AMD EPYC).", "rev-vdW-DF2 single point and bands in VASP (15 atoms): 238 s on 16 vCPUs (Intel Xeon).", "rev-vdW-DF2 single point and bands with spin–orbit coupling in VASP (15 atoms): 1,098 s on 32 vCPUs (AMD EPYC).", "optB86b-vdW relaxation in VASP, 3 runs (3 to 15 atoms): 68 to 691 s each on 8 vCPUs (AMD EPYC).", "optB86b-vdW single point and bands in VASP (15 atoms): 229 s on 16 vCPUs (AMD EPYC).", "LDA relaxation in VASP, 3 runs (3 to 15 atoms): 35 to 857 s each on 8 vCPUs (AMD EPYC).", "LDA single point and bands in VASP (15 atoms): 283 s on 16 vCPUs (AMD EPYC).", "r²SCAN+rVV10 single points with spin in VASP (15 atoms): 1,254 s on 16 vCPUs (Intel Xeon).", "r²SCAN+rVV10 single points of the layers, together and alone, in VASP (15 atoms): 623 s on 16 vCPUs (AMD EPYC).", "HSE06-D3(BJ) single point in VASP (15 atoms): 1,103 s on 32 vCPUs (AMD EPYC)."]}